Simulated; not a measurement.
{"formula": "HfNbSe4", "space_group": "C2/m", "property": "relaxed structure and formation energy", "method": {"name": "r²SCAN+rVV10", "program": "dft", "known_error": "On layered crystals in our tests, it missed measured formation enthalpies by 0.08 eV per atom and volumes by 1.9% on average. Its competing phases and elements may have used any of our builds. Put on one zero, their energies agreed within 0.13 meV per atom in nine of ten, but about one magnetic run in fifty ended in another state."}, "notes": ["A learned potential took the relaxation's first steps, and DFT finished it. No distortion of lower symmetry was looked for, except any that an order of spins or orbitals brings, so the crystal may be unstable against one.", "The values with spin–orbit coupling rest on a further run, with no atom moved. All the others leave it out.", "The hull is built from a list of measured and predicted phases of these elements, in the same method. Most of those were relaxed by a learned potential and then loosely by DFT, which in a few left the potential's cell as it was.", "In our tests the cohesive energies of 22 transition metals missed by 0.4 eV per atom on average, and a compound carries its elements' errors in proportion.", "The states at the Fermi level are averaged over about 0.1 eV.", "A label such as Se1 counts that element's sites, in the structure's order.", "The formation energy is relative to hcp Hf, bcc Nb and trigonal Se.", "Our list of phases has no other structure of this formula, so none was compared."], "values": {"formation_energy_eV_per_atom": -1.214, "energy_above_hull_meV_per_atom": 63, "cohesive_energy_eV_per_atom": 5.26, "band_gap_eV": 0.0, "states_at_fermi_level_per_eV_per_atom": 0.39, "unenhanced_sommerfeld_coefficient_mJ_per_K2_per_mol_of_atoms": 0.93, "density_g_per_cm3": 6.92, "volume_Å3_per_atom": 23.49, "magnetic_order": "none", "formation_energy_with_spin_orbit_eV_per_atom": -1.213, "band_gap_with_spin_orbit_eV": 0.0, "states_at_fermi_level_with_spin_orbit_per_eV_per_atom": 0.4, "dimensions_of_bonding": 2, "is_polar": false, "nearest_neighbours_Å": {"Nb–Se": 2.61, "Hf–Se": 2.65}, "neighbours": {"Hf": "6 Se at 2.65 Å [HfSe₆ octahedron, angles 86 to 94°]", "Nb": "6 Se (2 at 2.61 and 4 at 2.62 Å) [NbSe₆ octahedron, angles 86 to 94°]", "Se1": "2 Nb at 2.62 Å and 1 Hf at 2.65 Å", "Se2": "1 Nb at 2.61 Å and 2 Hf at 2.65 Å"}, "shortest_distances_of_other_pairs_Å": {"Hf–Hf": 3.61, "Nb–Nb": 3.61, "Hf–Nb": 3.62}, "lowest_mixture_of_other_formulas": [{"formula": "HfSe2", "space_group": "P-3m1", "share_of_atoms": 0.5, "formation_energy_eV_per_atom": -1.545, "structure_is_from": "the Materials Project"}, {"formula": "NbSe2", "space_group": "P6_3/mmc", "share_of_atoms": 0.5, "formation_energy_eV_per_atom": -1.009, "structure_is_from": "the Materials Project"}], "energy_above_that_mixture_meV_per_atom": 63}, "structure": {"cell": {"a": 13.91, "b": 3.607, "c": 6.282, "beta": 116.56}, "sites": [["Hf", "2a", 0, 0, 0], ["Nb", "2d", 0, 0.5, 0.5], ["Se", "4i", 0.1288, 0, 0.7907], ["Se", "4i", 0.3706, 0, 0.6994]], "relaxed_in": "r²SCAN+rVV10", "before_relaxation": {"source": "a guess, made by putting other elements into a structure that a learned potential had relaxed, and scaling its cell", "space_group": "C2/m", "cell": {"a": 14.838, "b": 3.591, "c": 6.252, "beta": 114.77}, "sites": [["Hf", "2a", 0, 0, 0], ["Nb", "2d", 0, 0.5, 0.5], ["Se", "4i", 0.1194, 0, 0.7795], ["Se", "4i", 0.3795, 0, 0.7063]]}}, "notes_on_the_results": {"notes": ["Through its 6 Se, Hf shares edges with 2 Hf and 4 Nb. Through its 6 Se, Nb shares edges with 4 Hf and 2 Nb.", "The strongest bonds, judged by their lengths, form layers, and the shortest contact between those is Se–Se at 3.64 Å.", "No lower state came from starting with parallel or opposed spins. The first, coarse run had moments, which died in the relaxation."]}, "run_times": {"relaxation_and_ground_state": ["The learned potential PET-MAD, first guess at the structure, which DFT may not use (6 atoms): 11 s on 4 vCPUs (AMD EPYC).", "r²SCAN+rVV10 single point, 5 runs (6 atoms): from 12 s (270 k-points, light settings) to 15 s (288 k-points, light settings) on 4 vCPUs (AMD EPYC), summing to 67 s.", "r²SCAN+rVV10 single point, 7 runs (spin-polarised, light settings): from 6 s (6 atoms, 240 k-points) to 17 s (12 atoms, 144 k-points) on 16 vCPUs (AMD EPYC), summing to 74 s.", "r²SCAN+rVV10 relaxation, 3 runs (6 atoms): from 13 s (648 k-points, 6 steps) to 22 s (240 k-points, spin-polarised, 8 steps) on 16 vCPUs (AMD EPYC), summing to 52 s.", "r²SCAN+rVV10 single point with band energies (6 atoms, 384 k-points, bands at 414 k-points): 11 s on 16 vCPUs (AMD EPYC).", "r²SCAN+rVV10 single point with density of states (6 atoms, 135 k-points, 1,080-point k-mesh for the density of states): 10 s on 16 vCPUs (AMD EPYC).", "r²SCAN+rVV10+SOC single point with density of states (6 atoms, 135 k-points, 1,080-point k-mesh for the density of states): 27 s on 16 vCPUs (AMD EPYC).", "Together these used 52 vCPU-minutes."]}}